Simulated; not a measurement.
{"film": "amorphous In–Ti oxide (In:Ti = 5:1)", "atoms_in_a_cell": {"In": 50, "Ti": 10, "O": 95}, "method": "Plane-wave PAW calculations in our DFT code, on periodic amorphous cells of 52 to 72 metal atoms, which a learned potential quenched and r²SCAN relaxed. The other methods are single points there, and the nuclei are at rest. DD-PBE0 has 1/ε∞ of exact exchange, and HISS is a double range-separated hybrid. DD-RSH-CAM has Thomas and Fermi's range here, counting any filled outer d shells, which isn't fitted to ε(q) as the published method's is. In the gaps that share is 0.24 and that range 1.26 Å⁻¹, while for ε∞ DD-PBE0's share is 1.11 over r²SCAN's ε∞ of the cell. The structures are from the one k-point (¼, ¼, ¼), and the levels and masses from a 2×2×2 mesh that includes Γ. Permittivities are by perturbation theory, with the field on a shifted 2×2×2 mesh in r²SCAN, and at that one k-point in DD-PBE0, which lowered a hybrid's ε∞ by 1% in a cell of InGaZnO₄. The middle of the smooth cutoff is at 540 eV, or 510 in the hybrids and 570 in TASK, and the ageing's trials were at 330.", "film's_making": "The film is modelled by 6 cubic and periodic cells of 155 atoms, with no surface and no hydrogen of their own. They're fully oxidised (In at +3, Ti at +4), so no cation dopes them, and they have no carriers. A learned potential cooled each from a melt, at 30 K/ps from 1,900 to 700 K, at no pressure. Its cations began mixed at random, and cells so small can't show whether they would separate. 1 more of this film's cells was dropped for beginning to crystallise. r²SCAN relaxed the cells to zero pressure, though a cube keeps a shear stress, mostly of 1 to 2 GPa, and aged them: it put a vacancy (neutral, and +2) or a proton at each O, or a hydride beside each metal atom, relaxed, undid that and relaxed again, and kept forms that were over 0.04 eV lower with no O–O or metal–metal bond. A wider search can still find lower ones. A sputtered or ALD film isn't made so, and its structure may differ.", "definitions": "The gap is from the highest filled level to the lowest empty one. The former is a localised tail state, so it isn't a Tauc gap. An edge's zero is the electrostatic potential within 0.5 Å of the O nuclei, less the free atom's, as a mean. It depends on the PAW datasets, so only changes between films in one method mean anything. Those aren't band offsets, since the zero moves with O's neighbours, as a core level does. The mass is the mean of three at the conduction band's minimum, with no carriers. The ions' part is harmonic and at fixed strain, and one soft mode can raise it greatly, so a film's is its cells' median. A metal atom is bonded to each O within 2.65 Å for In and 2.55 Å for Ti. The number of atoms that a state is spread over is the inverse of the sum of their shares' squares. Bragg strength is the mean of the three largest |⟨exp(ik·r)⟩|², and crystal-like atoms are counted by Steinhardt's q₆, each for the more ordered of the cations and the anions. A cell that passed 0.35 or 25% was dropped.", "known_errors": "The following tests are of the same methods in amorphous In–Ga–Zn oxides, and not in this film. In one cell of InGaZnO₄, Γ alone gave gaps within 0.05 eV (1.1%) of this mesh's in r²SCAN, TASK, HSE06, PBE0, DD-RSH-CAM and G₀W₀, and finer meshes raised r²SCAN's ε∞ by 0.4%. G₀W₀'s gap there, at Γ, was 21% wider from HSE06 than from r²SCAN. Before any ageing, eight cells of InGaZnO₄ that were three times as large had mean gaps at Γ 11 ± 4% narrower in r²SCAN and 7 ± 2% in HSE06 than eight of 168 atoms (with standard errors). So the gap isn't converged in size, probably since a larger cell holds a deeper tail state. In r²SCAN those cells were 1.3 ± 0.8% denser, and their mean bonds 0.1 to 0.2% longer. For ten cells drawn at random across the films, r²SCAN in VASP (at 600 eV, with its own PAW datasets) gave gaps at Γ 1.2 to 2.7% narrower than our DFT code's, and pressures of 0.8 to 1.1 GPa, which our DFT code's stiffnesses turn into 0.8 to 1.2% more volume. With harder datasets, at 750 eV and Γ alone, one of them had −0.6 GPa.", "lab_check": "Measured amorphous oxides with Sn, Si or Mg were compared with the nearest of our films, or with a mean of two. Films with W, Al, Hf or any other added cation weren't checked, nor were any masses, edges or permittivities. Four densities, of In–Si and In–Sn oxides, were 7.2% off in r²SCAN (root mean square), and their changes by 60% of the measured ones, which misses our bars of 5 and 50%. In–Si's three were 5 to 9% too high and In–Sn's 4% too low, but they were measured in different ways. With no bar set, ours were 16 and 21% denser than an ALD Sn–Zn oxide and SnO₂ from solution. The peaks of nine In–O, Sn–O and Zn–O bond lengths were 0.8% off (root mean square), within our bar of 2%. Against six measured gaps of oxides with Sn or Mg, HSE06's were 17 to 45% too narrow (31% on average), which misses our bar of 15%, r²SCAN's 63% and TASK's 36%, while DD-RSH-CAM's were on average 18% too wide. HISS's and DD-PBE0's were 12 and 15% off, either way (root mean squares). No method gave the changes from film to film better than guessing none, though the papers' ways of reading a gap differ by about as much as their films do. A measured gap is an extrapolated onset, which leaves out the tail states that set these.", "cell": 6, "structure_in_r²SCAN": {"cube's_side_Å": 12.6806, "positions_Å": ["In 11.053 8.596 0.601", "In 3.537 4.345 2.045", "In 4.949 4.698 8.053", "In 1.406 6.938 2.944", "In 5.065 0.697 3.528", "In 12.214 1.057 10.049", "In 10.087 6.025 7.254", "In 8.832 1.155 5.195", "In 1.074 5.696 6.540", "In 7.137 8.442 12.607", "In 2.107 1.153 1.879", "In 8.539 8.200 3.227", "In 2.606 12.258 5.678", "In 9.203 10.042 6.254", "In 7.504 4.343 1.228", "In 4.849 11.233 0.429", "In 2.413 12.437 11.164", "In 2.639 2.733 4.791", "In 2.644 6.160 9.378", "In 8.272 3.279 7.802", "In 4.109 6.593 5.525", "In 5.217 1.626 0.471", "In 0.102 3.168 0.141", "In 9.297 8.852 9.137", "In 5.896 1.977 9.994", "In 5.383 9.885 6.926", "In 12.021 4.218 9.662", "In 5.358 5.429 11.766", "In 9.205 4.302 4.096", "In 5.153 0.885 7.287", "In 1.394 6.574 12.241", "In 8.824 12.597 8.817", "In 6.092 6.359 2.948", "In 10.978 5.817 1.496", "In 6.090 11.450 10.288", "In 11.504 1.612 3.217", "In 11.832 2.855 6.511", "In 0.097 10.700 8.129", "In 3.979 9.400 3.654", "In 0.812 10.207 2.927", "In 2.784 3.499 11.276", "In 12.386 7.620 8.865", "In 1.686 8.867 5.773", "In 9.085 6.160 10.949", "In 11.209 7.499 4.636", "In 2.633 9.282 10.378", "In 10.169 10.968 3.176", "In 2.294 2.141 8.480", "In 6.043 3.647 5.030", "In 5.844 7.852 9.439", "Ti 12.121 12.179 0.836", "Ti 12.008 10.729 10.927", "Ti 3.756 8.016 0.839", "Ti 8.719 1.376 1.466", "Ti 9.480 2.675 10.926", "Ti 7.404 6.858 6.425", "Ti 6.971 11.152 4.103", "Ti 11.754 12.004 5.674", "Ti 0.134 4.179 3.580", "Ti 8.752 11.166 12.284", "O 3.948 8.770 5.802", "O 7.156 7.374 4.634", "O 1.221 7.526 10.322", "O 12.008 3.990 1.865", "O 8.859 8.003 7.111", "O 5.864 9.896 8.966", "O 12.595 1.337 1.167", "O 5.615 12.618 1.715", "O 3.211 5.599 11.374", "O 8.107 3.182 5.567", "O 0.873 2.278 3.468", "O 3.203 5.785 7.297", "O 8.322 11.537 10.593", "O 8.934 1.317 7.280", "O 6.027 2.936 7.903", "O 0.135 2.469 8.414", "O 8.057 5.420 7.553", "O 10.031 4.400 10.428", "O 10.666 11.457 12.118", "O 4.065 4.235 4.385", "O 5.402 5.037 1.277", "O 4.694 9.474 1.570", "O 4.325 11.708 6.743", "O 5.805 5.448 6.179", "O 7.363 7.420 1.721", "O 11.321 10.469 6.594", "O 0.661 4.685 11.391", "O 9.319 4.779 2.074", "O 3.762 7.968 9.309", "O 5.853 0.502 11.487", "O 9.340 2.008 3.208", "O 5.180 11.068 3.942", "O 11.606 10.301 1.775", "O 4.397 7.265 3.525", "O 0.248 12.338 11.769", "O 6.641 0.220 8.740", "O 8.309 12.425 0.831", "O 9.072 9.380 0.096", "O 8.103 10.289 2.918", "O 2.767 1.594 6.550", "O 10.604 0.078 2.031", "O 9.583 6.109 5.156", "O 4.067 1.158 9.094", "O 6.140 7.801 7.297", "O 7.491 5.311 12.058", "O 1.072 11.845 1.668", "O 1.108 8.912 7.737", "O 9.926 9.167 4.513", "O 0.241 8.627 4.204", "O 12.228 11.631 4.036", "O 8.881 10.622 8.182", "O 4.152 2.306 2.216", "O 0.889 3.841 5.668", "O 12.470 9.435 11.989", "O 10.456 6.761 12.361", "O 4.923 3.193 11.603", "O 6.633 10.433 12.200", "O 12.287 5.931 3.756", "O 7.837 7.909 10.452", "O 11.950 6.935 6.664", "O 2.265 10.513 4.554", "O 2.591 8.559 12.346", "O 2.190 3.128 0.602", "O 0.733 12.108 6.632", "O 10.354 6.916 9.226", "O 1.701 1.642 10.509", "O 2.340 8.765 2.413", "O 2.955 0.682 3.910", "O 9.652 11.861 5.060", "O 5.232 7.549 12.307", "O 3.141 3.940 9.183", "O 5.620 5.782 9.671", "O 11.395 9.425 9.511", "O 3.931 10.937 11.124", "O 0.588 5.579 8.598", "O 1.819 4.770 3.141", "O 2.893 6.367 1.291", "O 11.267 1.158 5.468", "O 9.409 2.314 0.069", "O 10.002 1.276 9.920", "O 11.641 2.660 11.174", "O 11.628 11.979 9.273", "O 7.873 2.838 9.973", "O 7.109 2.298 1.363", "O 7.221 0.255 4.125", "O 10.587 4.010 7.722", "O 5.288 1.739 5.342", "O 1.307 10.844 9.988", "O 10.402 7.624 2.458", "O 0.108 6.990 1.145", "O 11.197 3.541 4.487", "O 7.054 4.579 3.441", "O 3.296 0.316 0.294", "O 2.026 6.869 5.105", "O 7.117 10.372 5.758"], "greatest_shear_stress_from_being_held_cubic_GPa": 1.3}, "network_in_r²SCAN": {"percent_of_atoms_by_their_number_of_bonds": {"In": {"5": 42, "6": 54, "7": 4}, "Ti": {"4": 10, "5": 60, "6": 30}, "O": {"2": 3, "3": 43, "4": 54}}, "bonds'_quartiles_Å": {"In–O": [2.111, 2.167, 2.239], "Ti–O": [1.839, 1.912, 2.024]}, "percent_of_linked_polyhedra_that_share": {"a corner": 69, "an edge": 30, "a face": 1}, "radius_of_a_cell's_widest_void_to_the_nuclei_Å": 2.4, "Bragg_strength": 0.28, "percent_of_crystal-like_atoms": 3, "mean_Bader_charges_e": {"In": 1.95, "Ti": 2.28, "O": -1.26}}, "edge_states_in_HSE06": {"highest_filled": {"atoms_that_it_is_spread_over": 13, "percent_on": {"In": 6, "Ti": 1, "O": 93}}, "lowest_empty": {"atoms_that_it_is_spread_over": 127, "percent_on": {"In": 43, "Ti": 2, "O": 55}}}, "warnings_on_these_values": ["permittivities: soft_polar_mode", "DD-PBE0's ε∞: coarse_field_mesh"], "values": {"gap, in eV": {"r²SCAN": 1.66, "TASK": 2.55, "HSE06": 2.58, "HISS": 3.45, "DD-PBE0": 3.19, "DD-RSH-CAM": 3.86}, "valence edge against a reference at the O atoms, in eV": {"r²SCAN": -10.53, "TASK": -11.07, "HSE06": -11.21, "HISS": -12.22, "DD-PBE0": -11.55, "DD-RSH-CAM": -12.27}, "conduction edge against a reference at the O atoms, in eV": {"r²SCAN": -8.87, "TASK": -8.52, "HSE06": -8.63, "HISS": -8.77, "DD-PBE0": -8.36, "DD-RSH-CAM": -8.41}, "electron's effective mass, in m₀": {"r²SCAN": 0.291, "TASK": 0.348, "HSE06": 0.302}, "optical permittivity ε∞": {"r²SCAN": 4.53, "DD-PBE0": 4.13}, "ions' part of the static permittivity": {"r²SCAN": 13.3}, "density, in g/cm³": {"r²SCAN": 6.3}, "mean In–O bond, in Å": {"r²SCAN": 2.185}, "mean Ti–O bond, in Å": {"r²SCAN": 1.949}, "mean number of bonds of In": {"r²SCAN": 5.62}, "mean number of bonds of Ti": {"r²SCAN": 5.2}, "mean number of bonds of O": {"r²SCAN": 3.51}}, "ageing_in_r²SCAN": {"trials": 587, "distinct_lower_forms_found,_summed_over_their_rounds": 11, "lower_forms_taken": 1, "each_cell's_fall_in_energy_eV": [0.44], "like_trials_afterwards_at_random_sites": 24, "falls_of_over_0.04_eV_in_those": []}, "note_on_the_runs": "A run of the ageing, or of its test, holds up to about 50 relaxations, of which only the longest gives the steps and atoms below. A figure in a warning there is one run's.", "run_times": ["anneals by molecular dynamics, and relaxations with a learned potential, and not DFT, 3 runs (155 atoms): 73 to 585 s each on one shared H100.", "r²SCAN relaxation of the atoms and the volume, in our DFT code, 2 runs (155 atoms): 48 to 107 s each on 16 vCPUs (AMD EPYC).", "rough r²SCAN relaxations that age the cell, in our DFT code, 196 runs (154 to 156 atoms): 201 to 2,023 s each on 8 vCPUs (AMD EPYC, Intel Xeon).", "r²SCAN relaxations of the ageing's lower forms, in our DFT code (155 atoms): 1,054 s on 16 vCPUs (Intel Xeon).", "permittivities by perturbation theory, in r²SCAN and then DD-PBE0, in our DFT code (155 atoms): 77 s on one H100.", "single points in r²SCAN, TASK, HSE06, HISS, DD-PBE0, DD-RSH-CAM, with the search for lower states, in our DFT code (155 atoms): 175 s on one H100.", "effective masses by perturbation theory, in r²SCAN, TASK and HSE06, in our DFT code (155 atoms): 23 s on one H100.", "r²SCAN relaxations that test the cell's ageing, in our DFT code (154 atoms): 2,353 s on 16 vCPUs (Intel Xeon)."]}